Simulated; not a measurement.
{"formula": "NaMn5Cl12", "space_group": "C2/m", "property": "magnetic ground state among collinear orders", "method": {"name": "r²SCAN+U+rVV10 (U = 1.7 eV on Mn)", "program": "dft", "known_error": "On oxides and halides with a U in our tests, it told rightly whether a magnet has a net moment or is an antiferromagnet in 158 of 184, missed measured ordered moments by 0.3 μB on average, and gave an order to 10 of 11 that really have none. Its competing phases and elements may have used any of our builds. Put on one zero, their energies agreed within 0.13 meV per atom in nine of ten, but about one magnetic run in fifty ended in another state."}, "notes": ["The moments are spins alone, and a site's is that within a sphere whose radius is about 0.4 of its atom's shortest bond.", "A label such as Mn1 counts that element's sites, in the structure's order.", "In our tests on five chlorides and bromides, the gap in r²SCAN with a U was up to 1.5 eV too narrow."], "caution": "Some of these results are doubtful; see the notes after them.", "structure": {"cell": {"a": 6.383, "b": 11.152, "c": 11.777, "beta": 80.23}, "sites": [["Na", "2a", 0, 0, 0], ["Mn", "2d", 0, 0.5, 0.5], ["Mn", "4g", 0, 0.3349, 0], ["Mn", "4h", 0, 0.1664, 0.5], ["Cl", "4i", 0.1283, 0, 0.6204], ["Cl", "4i", 0.3224, 0, 0.1223], ["Cl", "8j", 0.1292, 0.3334, 0.6189], ["Cl", "8j", 0.227, 0.1807, 0.8805]], "relaxed_in": "r²SCAN+U+rVV10 (U = 1.7 eV on Mn)", "starting_structure": "a calculated one from the Alexandria database"}, "values": {"magnetic_order": "ferromagnetic", "kind_of_order_is_decided_in_this_method": false, "net_moment_μB_per_formula_unit": 24.0, "magnetisation_T": 0.68, "site_moments_μB": {"Mn1": 4.5, "Mn2": 4.18, "Mn3": 4.5, "Cl1": 0.08, "Cl3": 0.08, "Cl4": [0.01, -0.01]}, "list_of_orders": [{"order": "parallel spins", "energy_meV_per_magnetic_atom": 0}, {"order": "spins opposed in none of the Mn2–Mn2 pairs at 3.66 Å, none of the Mn1–Mn3 pairs at 3.69 Å and half of the Mn1–Mn2 pairs at 6.16 Å", "energy_meV_per_magnetic_atom": 0.8}, {"order": "spins opposed in none of the Mn2–Mn2 pairs at 3.66 Å, half of the Mn1–Mn3 pairs at 3.69 Å and none of the Mn1–Mn2 pairs at 6.16 Å", "energy_meV_per_magnetic_atom": 1.7}, {"order": "spins opposed in all of the Mn2–Mn2 pairs at 3.66 Å, none of the Mn1–Mn3 pairs at 3.69 Å and half of the Mn1–Mn2 pairs at 6.16 Å", "energy_meV_per_magnetic_atom": 6.7}]}, "ground_state": {"method": "r²SCAN+U+rVV10", "program": "dft", "energy_above_hull_meV_per_atom": 10}, "notes_on_the_results": {"notes": ["Opposed spins lay about as low or lower in the rougher runs, and that order may not have been relaxed in the structure by which parallel spins then gained, so the kind of order isn't decided.", "By their coarse meshes of k-points, the list's energies can be several meV off.", "This is the lowest state found from 36 collinear starts. The list's distances and energies, per Mn, are from rougher runs with fewer k-points, on the structure to which parallel spins first relaxed. With the two compared states relaxed and with the full k-points, the best other state (spins opposed in none of the Mn2–Mn2 pairs at 3.66 Å, none of Mn1–Mn3 at 3.69 Å and all of Mn1–Mn2 at 6.16 Å) lies 1.4 meV per Mn higher. The list leaves out further states, from +1.7 up.", "Parallel spins gain 7.3 meV per Mn by a distortion that changes the crystal's symmetry, to which an opposed order led, and the comparison allows for that.", "A distortion to a lower symmetry strains the crystal by up to 1.2% and shifts atoms by up to 0.07 Å, which is averaged out in the structure that is given. Before that averaging, Mn2 has 6 Cl at 2.39 to 2.58 Å.", "The electrons with a U may settle in several states, and this is the lowest that a search found in this cell."]}}